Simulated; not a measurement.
{"formula": "Mg8PtZn2", "space_group": "C2/m", "property": "electric field gradients and quadrupole couplings", "method": {"name": "r²SCAN", "program": "dft", "known_error": "These runs use's own PAW data, which differ from the ground state's."}, "notes": ["The gradients are for atoms at rest. Vzz is the tensor's principal value of largest size. A coupling is the size of eQVzz/h, for the isotope's tabulated quadrupole moment Q (Stone, IAEA, INDC(NDS)-0833, 2021). A site's number counts its element's sites in the structure's order.", "Spin–orbit coupling is left out, which can move the gradients at and beside Pt. In our tests it moved some heavy elements' by next to nothing, and Bi's in Bi₂Se₃ by over half.", "We haven't compared a gradient at Pt with measurement, so the known error doesn't cover it."], "caution": "Some of these results are doubtful; see the notes after them.", "values": {"sites": {"Mg1": {"Vzz_1e21_V_per_m2": 2.35, "asymmetry": 0.6, "isotope": "25Mg", "quadrupole_coupling_size_MHz": 11.3, "highest_NQR_line_MHz": 3.2}, "Mg2": {"Vzz_1e21_V_per_m2": -0.93, "asymmetry": 0.15, "isotope": "25Mg", "quadrupole_coupling_size_MHz": 4.46, "highest_NQR_line_MHz": 1.33}, "Mg3": {"Vzz_1e21_V_per_m2": -0.54, "asymmetry": 0.4, "isotope": "25Mg", "quadrupole_coupling_size_MHz": 2.59, "highest_NQR_line_MHz": 0.754}, "Mg4": {"Vzz_1e21_V_per_m2": -1.2, "asymmetry": 0.8, "isotope": "25Mg", "quadrupole_coupling_size_MHz": 5.75, "highest_NQR_line_MHz": 1.57}, "Pt": {"Vzz_1e21_V_per_m2": -6.98, "asymmetry": 0.68, "Vzz_axis": "at 41° to its shortest bond (to Mg)"}, "Zn": {"Vzz_1e21_V_per_m2": 2.06, "asymmetry": 0.64, "isotope": "67Zn", "quadrupole_coupling_size_MHz": 6.06, "highest_NQR_line_MHz": 1.7}}}, "structure": {"cell": {"a": 15.229, "b": 4.578, "c": 6.632, "beta": 113.44}, "sites": [["Mg", "4i", 0.1049, 0, 0.432], ["Mg", "4i", 0.1623, 0, 0.9282], ["Mg", "4i", 0.3155, 0, 0.7465], ["Mg", "4i", 0.4798, 0, 0.2173], ["Pt", "2a", 0, 0, 0], ["Zn", "4i", 0.3186, 0, 0.3265]], "relaxed_in": "r²SCAN", "starting_structure": "a calculated one from the Alexandria database"}, "ground_state": {"method": "r²SCAN", "program": "dft", "energy_above_hull_meV_per_atom": 33, "magnetic_order": "none"}, "notes_on_the_results": {"notes": ["At Pt, a coarser mesh of k-points changes the gradient by 8%.", "By Löwdin's projections in the DFT code, Pt's d orbitals hold 9.52 electrons, and dxy + dx²−y² − (dxz + dyz)/2 − dz² is 0.00, with z along the axis of Vzz. These counts move charge from anions to cations, so they compare only between sites with like neighbours, and to about 0.03 electron. A positive imbalance makes Vzz more positive, but uneven p orbitals, which aren't counted, often outweigh it.", "The gradient at Pt is what is left of large parts that cancel.", "At Mg1, Mg2, Mg3, Mg4 and Zn, a coarser mesh of k-points may change the gradient by up to a quarter, or by 0.04 × 10²¹ V/m² where it is small.", "Where the asymmetry is near 1, Vzz's sign and axis say little."]}, "run_times": {"this_property": ["r²SCAN single point with electric field gradients (11 atoms, 960 k-points): 1.9 min on 4 vCPUs (Intel Xeon).", "r²SCAN single point with electric field gradients on a coarser k-mesh as a check (11 atoms, 432 k-points): 55 s on 4 vCPUs (Intel Xeon).", "r²SCAN single point (11 atoms, 432 k-points): 15 s on 16 vCPUs (AMD EPYC).", "Together these used 15 vCPU-minutes."]}}